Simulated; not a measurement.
{"formula": "UOS", "space_group": "P4/nmm", "property": "orbital make-up of the electronic states", "method": {"name": "r²SCAN, with Löwdin's projections of the states", "program": "our DFT code", "known_error": "In our tests on 61 crystals, our DFT code and VASP agreed within 0.05 eV on a centre and 1 point on a share nine times in ten, but another choice of orbitals often changes a share by 10 to 60% of itself, and typically moves a centre by 0.1 eV, or by 0.3 for an early metal's d and 0.7 for a metal's p."}, "notes": ["Our DFT code projects the states on free atoms' orbitals, made orthogonal by Löwdin's method, and our own script averages over energy, so counts and shares are approximate.", "A shell's centre is the mean energy of the middle 80% of its filled states, over all its element's atoms, and its marks are the means around their 10% and 90% points. Its count includes its share of the bonds, so a formally empty shell has one too.", "What a shell has below the lowest energy that is counted, as in the 2s bands of N, O and F, is left out, so its count can be short.", "Energies are from the Fermi level, and states are counted down to −12 eV. A shell may have gaps between its marks, so its centre is a mean and needn't be a level. Weight in a distant band can pull a mark far out, and the centre too.", "In reality the 5f states of U are much changed by spin–orbit coupling and by correlation, which are left out, so their figures are only a rough guide.", "Densities of states are of both spins, and are converged to about 5%, except beside narrow peaks and in dips. Those at the Fermi level are averaged over about 0.1 eV, so beside a steep edge they take in its tail.", "The rest of the states lies in shells that aren't named, such as most elements' outer s, or in no orbital, as between the atoms. Most metals' empty p shells aren't projected on, so their neighbours' counts and shares take in part of that weight.", "The d shell of U is wide enough to take in part of the neighbours' states, so its weight in the filled states and at the Fermi level can be too high.", "The remaining notes are on the crystal's structure and ground state.", "A partly filled 5f shell has several states in r²SCAN, and a calculation can end in one that is up to 0.1 eV per atom above the lowest, with another gap and another ranking of the magnetic orders.", "The ground state's moments on uranium are the spins alone, without the orbital moments that spin–orbit coupling brings. The real moments on uranium, and their order, may be quite different, or they may vanish.", "r²SCAN puts the filled 5f levels of uranium too high and the empty ones too low, which can close a gap, and then makes its magnetic order unreliable.", "Without a U, r²SCAN can turn an insulating oxide or halide with moments into a metal.", "r²SCAN can give a metal moments that are too large, or that the real one lacks, and can choose the wrong order."], "caution": "The crystal's structure or ground state is in some doubt; see the notes after the results.", "structure": {"origin_choice": 2, "cell": {"a": 3.842, "c": 6.761}, "sites": [["U", "2c", 0.25, 0.25, 0.1996], ["O", "2a", 0.75, 0.25, 0], ["S", "2c", 0.25, 0.25, 0.6381]], "relaxed_in": "r²SCAN", "starting_structure": "a measured one from the Crystallography Open Database"}, "values": {"filled_shells": {"U 6d": {"electrons_per_atom": 1.6, "centre_eV": -4.75, "lower_mark_eV": -6.3, "upper_mark_eV": -2.3}, "U 5f": {"electrons_per_atom": 2.8, "centre_eV": -1.24, "lower_mark_eV": -4.5, "upper_mark_eV": -0.4}, "O 2p": {"electrons_per_atom": 4.6, "centre_eV": -5.04, "lower_mark_eV": -6.2, "upper_mark_eV": -3.1}, "S 3p": {"electrons_per_atom": 4.5, "centre_eV": -3.11, "lower_mark_eV": -5.1, "upper_mark_eV": -1.9}}, "states_at_the_fermi_level_per_eV_per_atom": 0.035, "mean_states_per_eV_per_atom_in_ranges_from_the_fermi_level": {"−1.5 to 0 eV": 0.49, "−0.3 to 0 eV": 0.094, "0 to 0.3 eV": 0.1, "0 to 1.5 eV": 1.11}, "shares_at_the_fermi_level_percent": {"U 5f": 85, "S 3p": 6, "U 6d": 6, "O 2p": 2, "the rest": 1}, "states_at_the_fermi_level_per_eV_per_atom_of_its_element": {"U 6d": 0.006, "U 5f": 0.088, "O 2p": 0.002, "S 3p": 0.006}}, "ground_state": {"method": "r²SCAN", "program": "our DFT code", "energy_above_hull_meV_per_atom": 0, "magnetic_order": "ferromagnetic", "kind_of_order_is_decided_in_this_method": false}, "notes_on_the_results": {"notes": ["Within 1.5 eV of the Fermi level the density of states, per eV and atom and averaged over about 0.1 eV, is highest (2.36) at the upper end of that range. Within 1.5 eV of the Fermi level it is lowest (0.033) at −1.10 eV.", "The remaining notes are on the crystal's structure and ground state.", "The magnetic order is undecided, since the lowest states are too close to rank with confidence.", "The gap depends on the order: in r²SCAN and on the same k-points, another state, with opposed spins and no net moment, has a gap of 0.27 eV. Relaxing the crystal in its magnetic order failed or led to another order, so its structure is not its own minimum.", "Spin–orbit coupling takes the ground state's density of states at the Fermi level from 0.03 to 0.49 per eV per atom."]}, "run_times": {"this_property": ["Our DFT code, r²SCAN single point with density of states, with its SCF unconverged (24 atoms, 6×6×6 k-mesh, 10×10×10 k-mesh for the density of states, spin-polarised): 14 min on 16 vCPUs (AMD EPYC).", "Our DFT code, r²SCAN single point with density of states (24 atoms, 6×6×6 k-mesh, 10×10×10 k-mesh for the density of states, spin-polarised): 43 min on 32 vCPUs (Intel Xeon).", "Together these used 27 vCPU-hours."]}}